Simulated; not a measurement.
{"formula": "Ca6AuZn5", "space_group": "Cmmm", "property": "orbital make-up of the electronic states", "method": {"name": "r²SCAN, with Löwdin's projections of the states", "program": "our DFT code", "known_error": "In our tests on 61 crystals, our DFT code and VASP agreed within 0.05 eV on a centre and 1 point on a share nine times in ten, but another choice of orbitals often changes a share by 10 to 60% of itself, and typically moves a centre by 0.1 eV, or by 0.3 for an early metal's d and 0.7 for a metal's p."}, "notes": ["Our DFT code projects the states on free atoms' orbitals, made orthogonal by Löwdin's method, and our own script averages over energy, so counts and shares are approximate.", "A shell's centre is the mean energy of the middle 80% of its filled states, over all its element's atoms, and its marks are the means around their 10% and 90% points. Its count includes its share of the bonds, so a formally empty shell has one too.", "In our tests against measurement (in arXiv:1505.05245 and arXiv:2007.11150), r²SCAN put the d states of Zn and Cd 1.6 to 3.2 eV too high.", "Energies are from the Fermi level, and states are counted down to −12 eV, or −17 for Zn 3d. A shell may have gaps between its marks, so its centre is a mean and needn't be a level. Weight in a distant band can pull a mark far out, and the centre too.", "Densities of states are of both spins, and are converged to about 5%, except beside narrow peaks and in dips. Those at the Fermi level are averaged over about 0.1 eV, so beside a steep edge they take in its tail.", "The empty d shell of Ca is projected on for the shares, and not for the counts.", "The d shell of Ca is wide enough to take in part of the neighbours' states, so its weight at the Fermi level can be too high.", "These states are calculated without spin–orbit coupling, which would split Au 5d."], "caution": "Some of these results are doubtful; see the notes after them.", "structure": {"cell": {"a": 5.148, "b": 15.485, "c": 7.28}, "sites": [["Ca", "4k", 0, 0, 0.245], ["Ca", "8n", 0, 0.3358, 0.2487], ["Au", "2b", 0.5, 0, 0], ["Zn", "2c", 0.5, 0, 0.5], ["Zn", "4i", 0, 0.1745, 0], ["Zn", "4j", 0, 0.1667, 0.5]], "relaxed_in": "r²SCAN", "starting_structure": "a calculated one from the Alexandria database"}, "values": {"filled_shells": {"Au 5d": {"electrons_per_atom": 9.8, "centre_eV": -4.6, "lower_mark_eV": -4.8, "upper_mark_eV": -4.2}, "Zn 3d": {"electrons_per_atom": 10.0, "centre_eV": -7.18, "lower_mark_eV": -7.3, "upper_mark_eV": -7.1}}, "states_at_the_fermi_level_per_eV_per_atom": 0.6, "mean_states_per_eV_per_atom_in_ranges_from_the_fermi_level": {"−1.5 to 0 eV": 0.53, "−0.3 to 0 eV": 0.68, "0 to 0.3 eV": 0.57, "0 to 1.5 eV": 0.49}, "shares_at_the_fermi_level_percent": {"Ca 3d": 50, "Au 5d": 1, "the rest": 49}, "states_at_the_fermi_level_per_eV_per_atom_of_its_element": {"Ca 3d": 0.6, "Au 5d": 0.051, "Zn 3d": 0.005}}, "ground_state": {"method": "r²SCAN", "program": "our DFT code", "energy_above_hull_meV_per_atom": 45, "magnetic_order": "none"}, "notes_on_the_results": {"notes": ["Within 1.5 eV of the Fermi level the density of states, per eV and atom and averaged over about 0.1 eV, is highest (0.88) at −0.45 eV. It stays above half of that from −0.78 to +1.33 eV. Within 1.5 eV of the Fermi level it is lowest (0.22) at the lower end of that range.", "The rest of the states lies in shells that aren't named, such as most elements' outer s, or in no orbital, as between the atoms. At the Fermi level it is so large that the named shells are a poor description. Most metals' empty p shells aren't projected on, so their neighbours' counts and shares take in part of that weight."]}, "run_times": {"this_property": ["Our DFT code, r²SCAN single point with density of states, 2 runs (12 atoms, 245 k-points, 1,764-point k-mesh for the density of states): 43 to 48 s each on 16 vCPUs (AMD EPYC).", "Of these, the runs added for the analysis of the shells (methods run: r²SCAN) used 11 vCPU-minutes.", "Of these, the runs added for the analysis of the Fermi level (methods run: r²SCAN) used 13 vCPU-minutes.", "A calculation may also rest on runs that weren't added for it."]}}